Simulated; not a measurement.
{"step": "SiCH3* → CH3* + Si*", "face": "PtSi(011)", "about": "Part of a network of reactions for the thermal atomic layer deposition of PtSi on itself. The slab was cut from the crystal at rev-vdW-DF2's lattice (a = 5.657, b = 3.626, c = 5.967 Å), and is 8.2 Å thick, with its lowest 50% of atoms held and Si outermost. In rev-vdW-DF2 it had the lowest surface energy of 37 endings of 9 low-index faces that aren't polar, each in its smallest cell, at chemical potentials midway between those of the film's equilibria with its two neighbouring solids. In rev-vdW-DF2's tests of this slab with Cl, CO and an adatom, a finer k-mesh than the energies' moved an energy of adsorption by up to 0.02 eV (1.4%), and more held layers by 0.11 eV (9.7%), where the percentages are of those energies' mean size.", "method": "Plane-wave PAW DFT in our DFT code. rev-vdW-DF2 made the structures and vibrations, from starts that learned potentials proposed, and r²SCAN+rVV10, optB88-vdW and RPBE are single points on those structures. optB88-vdW is close kin to rev-vdW-DF2, so their agreement shows little, and RPBE has no dispersion, so it binds large fragments too weakly. A star marks what is adsorbed. Each fragment is alone in its cell on a clean face, where a film that grows is crowded and rough. Energies are electronic, with no zero-point energy unless they say so. The slab is Pt48Si48, with its lowest 48 atoms held, in a cell of 1.58 nm² by 25 Å, with a dipole correction. Its k-mesh is 2×2 shifted for structures and 2×2 shifted for energies, which are extrapolated from a Gaussian smearing of 0.2 eV. Each energy had a search for lower electronic states. rev-vdW-DF2's also tested for a magnet, and the other methods have spin only where it found one. Wavenumbers are with the slab held still, so by the reduced mass the stretch of a bond to one of its atoms is too low, by up to about half where that atom is much the lighter. Reactants and products are each at their lowest found, and apart, from runs that aren't among those timed here. Atoms count as bonded within 1.22 times the sum of their covalent radii plus 0.1 Å, and hollows of different stacking aren't told apart.", "search": "The learned potential PET-MAD began 18 scans and 40 guesses with the bonds half made, and refined the lowest, which it also tried at 24 other places. Another learned potential climbed from 32 copies of the lowest tops. DFT tried 3 of the lowest paths, and a lower one may exist. Moves between sites and conformers are taken to be faster than the step. One calculator jumped between all these structures, which is the likely cause of any warning on its trajectory's energy.", "known_errors": ["Against 15 barriers of small molecules on Ru, Rh, Ir and NiAl, derived from measurements (three are those of functionals that match molecular beams, one of them RPBE), the mean absolute error was 0.41 eV (46% of the mean size) in rev-vdW-DF2, 0.50 (55%) in r²SCAN+rVV10, 0.35 (39%) in optB88-vdW and 0.16 (18%) in RPBE. On average rev-vdW-DF2 put the 7 from the gas 0.56 eV (77%) too low, the 5 splittings on the surface 0.29 eV (31%) too low and the 3 recombinations 0.28 eV (22%) too high. In rev-vdW-DF2, 29 differences between them of over 0.2 eV (0.87 on average) were 58% off, and 86% had the right sign. So rev-vdW-DF2 missed our pass mark (0.2 eV and 25%, with differences under 50% off and 85% right in sign). RPBE met it. Trends between faces are barely tested. No measured case had a halogen, a precursor or a large ligand, or was on Mo or a silicide.", "A random 162 steps were searched again on PET-MAD alone, about three times as hard and from another seed. In rev-vdW-DF2 its top was over 0.1 eV lower (about 14% of a typical barrier) in 24, and that much higher in 11. Only 10 of the lower ones were converged saddles that lead to the products, and those were at most 0.5 eV lower.", "As a test of the program alone, VASP made r²SCAN+rVV10 single points on the same structures for 1099 steps of smaller fragments without spin. Its barriers differed from our DFT code's by a mean 0.004 eV (0.6% of their mean size), and by at most 0.03."], "outcome": "The top is a saddle that was converged on DFT's forces, with a negative curvature along its mode. DFT relaxations from its two sides gave the structures before and after it. Those could stop at 0.05 eV/Å, so either may be a shelf and no true minimum.", "top_above_the_reactants_eV": {"rev-vdW-DF2": 1.45, "r²SCAN+rVV10": 1.53, "optB88-vdW": 1.46, "RPBE": 1.46, "range": "0.08 eV, 5% of their mean size (0.08 eV without RPBE)"}, "reaction_energy_eV": {"rev-vdW-DF2": -0.32, "r²SCAN+rVV10": -0.52, "optB88-vdW": -0.29, "RPBE": -0.4, "range": "0.23 eV, 60% of their mean size (0.23 eV without RPBE)", "signs": "agree"}, "rates": {"about": "By transition-state theory, at kT/h over the highest in free energy of the top and the two sides, with no tunnelling, diffusion or count of equivalent paths. Where two fragments meet, a constant is per site, and is to be multiplied by both coverages. The adsorbate's atoms vibrate harmonically on a rigid slab, with imaginary modes and those under 50 cm⁻¹ raised to that, which understates the entropy of what is loosely bound.", "°C": [200, 300, 400], "forward": {"rev-vdW-DF2_zero_point_change_to_the_top_eV": -0.06, "rev-vdW-DF2_prefactor_over_the_top_at_300_°C_per_s": "7.7e+12", "log10_rate_constant_per_s": {"rev-vdW-DF2": [-1.9, 0.7, 2.6], "r²SCAN+rVV10": [-2.7, 0.0, 2.0], "optB88-vdW": [-2.1, 0.6, 2.5], "RPBE": [-2.0, 0.6, 2.5], "range": [0.8, 0.7, 0.6], "range_without_RPBE": [0.8, 0.7, 0.6]}}, "backward": {"rev-vdW-DF2_zero_point_change_to_the_top_eV": -0.05, "rev-vdW-DF2_prefactor_over_the_top_at_300_°C_per_s": "5.3e+12", "log10_rate_constant_per_s": {"rev-vdW-DF2": [-5.6, -2.3, -0.1], "r²SCAN+rVV10": [-8.5, -4.8, -2.1], "optB88-vdW": [-5.4, -2.2, 0.0], "RPBE": [-6.5, -3.1, -0.7], "range": [3.1, 2.6, 2.1], "range_without_RPBE": [3.1, 2.6, 2.1]}}}, "in_rev-vdW-DF2": {"apart": {"SiCH3*": "Si to 2 Pt and 1 Si", "CH3*": "C to 1 Si", "Si*": "Si to 1 Pt and 2 Si"}, "along_the_path": {"before": {"eV_against_the_top_on_the_structures_mesh": -1.44, "parting_C1–Si5_Å": 1.88, "bonded": "Si to 2 Pt and 1 Si"}, "top": {"eV_against_the_top_on_the_structures_mesh": 0.0, "parting_C1–Si5_Å": 2.05, "bonded": "Si to 1 Pt and 2 Si"}, "after": {"eV_against_the_top_on_the_structures_mesh": -1.68, "parting_C1–Si5_Å": 4.02, "bonded": "C to 1 Si; Si to 2 Pt and 1 Si"}}, "at_the_top": {"bonds_to_the_slab_Å": {"Si5–Si(s)": [2.45, 2.89], "Si5–Pt(s)": [2.5]}, "own_bonds_Å": {"C1–H2": 1.1, "C1–H3": 1.12, "C1–H4": 1.1, "C1–Si5": 2.05}, "bader_charge_e": 0.26, "bader_charges_e": {"C1": -0.68, "H2": 0.04, "H3": 0.0, "H4": 0.05, "Si5": 0.84}, "work_function_eV": {"clean": 5.07, "with_it": 4.74}, "d_band_centre_of_the_bonded_atoms_when_clean_eV": -3.27, "largest_move_of_a_slab_atom_Å": 0.19, "wavenumbers_cm-1": "181i 76 126 172 190 251 416 603 683 1222 1353 1373 2756 2928 3008", "structure_Å": "C1 0.00 0.00 2.22; H2 0.88 0.33 2.79; H3 -0.51 0.94 1.91; H4 -0.75 -0.45 2.89; Si5 0.67 -1.71 1.32; Pt(s) 0.89 -1.40 -1.15; Si(s) 0.03 0.67 -0.18; Si(s) -1.21 -2.63 0.06"}}, "run_times": ["a search for a fragment's poses with the learned potential PET-MAD (101 atoms): 146 s on 16 vCPUs (AMD EPYC).", "a search for a step's saddles with the learned potential PET-MAD (101 atoms): 1,155 s on 16 vCPUs (AMD EPYC).", "rev-vdW-DF2 search for a saddle and its ends in our DFT code, with the learned potential PET-MAD choosing the steps, 2 runs (101 atoms): 614 to 1,027 s each on 16 vCPUs (AMD EPYC).", "rev-vdW-DF2 relaxation of a slab in our DFT code (96 atoms): 43 s on 16 vCPUs (AMD EPYC).", "rev-vdW-DF2 single point on a slab in our DFT code, with a search for lower electronic states, 3 runs (96 to 101 atoms): 25 to 295 s each on 16 vCPUs (AMD EPYC).", "r²SCAN+rVV10 single point on a slab in our DFT code, with a search for lower electronic states, 2 runs (96 to 101 atoms): 137 to 162 s each on 16 vCPUs (AMD EPYC).", "optB88-vdW single point on a slab in our DFT code, with a search for lower electronic states, 2 runs (96 to 101 atoms): 42 to 87 s each on 16 vCPUs (AMD EPYC, Intel Xeon).", "RPBE single point on a slab in our DFT code, with a search for lower electronic states, 2 runs (96 to 101 atoms): 25 to 138 s each on 16 vCPUs (AMD EPYC, Intel Xeon).", "searches for saddles and their ends with a learned potential, and not DFT (101 atoms): 16 s on one shared H100.", "rev-vdW-DF2 force constants of an adsorbate by finite differences in our DFT code (101 atoms): 809 s on 16 vCPUs (AMD EPYC)."]}